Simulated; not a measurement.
{"material": "MoN on 6H-SiC(0001)", "family": "contacts to silicon carbide", "design": {"semiconductor": "6H-SiC", "face": "(0001)", "contact": "MoN"}, "name": "MoN on 6H-SiC(0001)", "semiconductor": "6H-SiC", "semiconductor_face": "(0001)", "contact": "MoN", "contact_structure": "rock salt", "contact_space_group": "Fm-3m", "spin": "none, so any magnetic order is left out", "terminating_element": null, "segregated_element": null, "method": "Periodic cells of alternating semiconductor and contact, each with two interfaces and its own orientation of the contact, which takes the strain. The learned potential PET-MAD chose each cell's endings and arrangement. Our DFT code then relaxed all but the semiconductor's middle in r²SCAN (PAW, 480 eV). A barrier joins r²SCAN's Fermi level to the bulk's HSE06 band edges through the electrostatic potential in that middle, with spin–orbit coupling in the valence edge. It is the named face's, and the interface energy is the mean of that face's and the opposite one's. The interface energy is against the bulk semiconductor and a bulk supercell of the strained contact that is free to distort, at the chemical potentials given, which are in the middle of any range that is left free, and against the pure element for any added atoms. That supercell has the area in which the cell was searched, and is at least 8 Å thick. The interface energy with no reservoir has each cell at the potentials that favour it least, of those that the two crystals allow. A relaxation has settled once its forces are under 0.12 eV/Å and the next step promises under 0.03 eV, or once they are under 0.35 eV/Å and two steps have gained under 0.03 eV.", "check_against_measurements": {"summary": "This method failed its comparison with measurements on such contacts. Against 8 published barriers of cleanly laid or reacted contacts on bare 6H-SiC, it was 0.39 eV off (root mean square), and 0.18 eV too high on average. Seven more, on oxygen-covered 3C-SiC, were 0.71 eV too low. Over all 15, the difference between two contacts was 0.51 eV off, which is worse than the 0.41 eV of predicting none, and had the right sign in only 12 of 23 pairs that differ by 0.2 eV or more. Most compounds, and interface energies, are unchecked. The calculated gaps are 0.11 to 0.14 eV under the measured ones in Hara's thesis (Kyoto University). So these values are this method's, and aren't known to be a real contact's.", "properties": {}}, "notes": ["on this polar face the barrier is rough, as the potential's slope in the semiconductor's middle is followed in a straight line to the face", "every interface is clean and at 0 K; the search lets the outer 3 to 4 Å of each crystal mix, which for a reactive metal can take up most or all of the contact, as that may be only 11 Å thick", "the search is short and can miss the lowest arrangement, and the barriers have no image lowering or band bending", "the k-mesh is shifted to leave out the zone's centre, so states at a band's very edge aren't sampled; a negative barrier means that the Fermi level lies in the band, and its size is rough", "VASP supplied the band edges' small steps from the k-mesh to the true extrema, and the spin–orbit shift", "the search could add or remove outer atoms, so the element that meets the contact needn't be the one that usually ends this face"], "caution": "Some of these results are doubtful; see the notes after them.", "electron_barrier_eV": 1.26, "hole_barrier_eV": 1.65, "hse06_band_gap_eV": 2.91, "interface_energy_J_per_m2": -1.7, "interface_energy_with_no_reservoir_J_per_m2": -1.27, "values_are": "means over the cells", "cells_without_a_result": 0, "barrier_standard_error_eV": 0.27, "barrier_standard_error_is": "from the 0.27 eV by which such a contact's cells usually scatter", "chemical_potentials_against_the_elements_eV": {"Si": -0.36, "C": -0.36, "Mo": -0.08, "N": -0.08}, "cells": [{"contact_face": "(111)", "contact_strains_percent": [0.6, 0.6], "area_angstrom2": 24.6, "formula": "C24Mo15N18Si27", "electron_barrier_eV": 1.26, "hole_barrier_eV": 1.65, "interface_energy_J_per_m2": -1.7, "rough_electron_barrier_at_the_opposite_face_eV": 0.19, "k_mesh": [6, 6, 1], "largest_force_eV_per_angstrom": 0.115, "relaxation_settled": true, "thickest_mixed_layer_angstrom": 0.0, "contact_atoms": 33, "contact_atoms_over_3.6_angstrom_from_the_semiconductors": 20, "structure_from_the_learned_potential": {"lattice_angstrom": [[0.0, 5.329, 0.0], [-4.615, -2.664, 0.0], [-1.429, 0.825, 35.433]], "species": ["N", "N", "Mo", "Mo", "Mo", "N", "N", "N", "N", "Si", "Si", "Si", "C", "C", "C", "Si", "Si", "Si", "C", "C", "C", "Si", "Si", "Si", "C", "C", "C", "Si", "Si", "Si", "C", "C", "C", "Si", "Si", "Si", "C", "C", "C", "Si", "Si", "Si", "C", "C", "C", "Si", "Si", "Si", "C", "C", "C", "Si", "Si", "Si", "C", "C", "C", "Si", "Si", "Si", "N", "N", "N", "Mo", "Mo", "Mo", "N", "N", "N", "Mo", "Mo", "Mo", "N", "N", "N", "Mo", "Mo", "Mo", "N", "N", "N", "Mo", "Mo", "Mo"], "cartesian_positions_angstrom": [[-1.552, 4.358, -13.676], [-3.014, 1.826, -13.678], [-1.58, 0.827, -12.497], [-4.581, 0.955, -12.496], [-3.056, 3.538, -12.469], [-4.633, -0.876, -11.687], [-1.661, 0.811, -10.184], [-2.961, 3.484, -10.179], [-4.612, 1.033, -10.187], [-0.006, 1.778, -9.904], [-3.076, 1.776, -9.685], [-1.539, 4.439, -9.685], [-4.618, -0.888, -7.951], [-3.077, 1.775, -7.84], [-1.539, -0.89, -7.839], [-4.616, -2.649, -7.23], [-1.526, 2.655, -7.228], [-3.092, -0.009, -7.231], [-3.086, -0.005, -5.347], [-0.002, 0.009, -5.347], [-1.532, 2.659, -5.345], [-0.0, 1.776, -4.705], [-1.539, 4.44, -4.717], [-3.078, 1.776, -4.717], [0.0, 1.776, -2.831], [-1.538, 4.441, -2.831], [-3.077, 1.776, -2.831], [-1.538, 0.888, -2.204], [-3.077, -1.776, -2.204], [0.0, 3.553, -2.204], [-1.538, 0.888, -0.317], [-3.077, -1.776, -0.317], [0.0, 3.553, -0.317], [-3.077, 0.0, 0.314], [0.0, 0.0, 0.314], [-1.538, 2.664, 0.314], [-3.077, 0.0, 2.206], [0.0, 0.0, 2.206], [-1.538, 2.664, 2.206], [-1.538, 0.888, 2.831], [-3.077, -1.776, 2.831], [0.0, 3.553, 2.831], [-1.538, 0.889, 4.721], [-3.078, -1.775, 4.721], [-0.0, 3.552, 4.721], [-0.001, 1.777, 5.354], [-1.539, 4.441, 5.344], [-3.077, 1.777, 5.343], [-3.077, 1.778, 7.23], [-1.539, 4.443, 7.23], [-4.615, -0.886, 7.253], [-4.615, 2.65, 7.866], [-1.553, 2.674, 7.866], [-3.063, 0.01, 7.866], [-1.56, 2.68, 9.763], [-4.616, 2.641, 9.764], [-3.055, 0.016, 9.764], [-4.615, -0.886, 10.256], [-1.539, 4.444, 10.442], [-3.076, 1.78, 10.442], [-0.0, 1.78, 11.964], [-1.54, 4.445, 12.202], [-3.078, 1.781, 12.202], [-3.263, -1.666, 13.291], [-4.617, 0.672, 13.288], [-1.355, 1.002, 13.285], [-1.702, 2.763, 14.554], [-4.602, 2.5, 14.565], [-2.927, 0.075, 14.568], [-3.04, 1.721, 16.0], [-4.63, -0.878, 15.406], [-1.466, 4.442, 15.996], [-1.328, 0.987, 17.019], [-3.23, 3.644, 16.748], [-4.59, 0.658, 17.018], [-4.456, 2.564, 18.049], [-1.67, 2.744, 18.2], [-2.904, -0.085, 18.05], [-3.077, 1.596, 19.458], [-4.623, -0.884, 19.333], [-1.38, 4.533, 19.46], [-1.414, 0.994, 20.73], [-2.695, 3.336, 20.6], [-4.64, 0.73, 20.732]]}, "structure_relaxed_in_r2scan": {"lattice_angstrom": [[0.0, 5.329, 0.0], [-4.615, -2.664, 0.0], [-1.525, 0.885, 35.482]], "species": ["N", "N", "Mo", "Mo", "Mo", "N", "N", "N", "N", "Si", "Si", "Si", "C", "C", "C", "Si", "Si", "Si", "C", "C", "C", "Si", "Si", "Si", "C", "C", "C", "Si", "Si", "Si", "C", "C", "C", "Si", "Si", "Si", "C", "C", "C", "Si", "Si", "Si", "C", "C", "C", "Si", "Si", "Si", "C", "C", "C", "Si", "Si", "Si", "C", "C", "C", "Si", "Si", "Si", "N", "N", "N", "Mo", "Mo", "Mo", "N", "N", "N", "Mo", "Mo", "Mo", "N", "N", "N", "Mo", "Mo", "Mo", "N", "N", "N", "Mo", "Mo", "Mo"], "cartesian_positions_angstrom": [[-1.531, 4.376, -13.675], [-3.016, 1.802, -13.675], [-1.564, 0.872, -12.56], [-4.614, 0.919, -12.56], [-3.057, 3.542, -12.53], [-4.619, -0.885, -11.698], [-1.675, 0.807, -10.194], [-2.941, 3.476, -10.189], [-4.613, 1.047, -10.194], [-0.003, 1.778, -9.924], [-3.077, 1.776, -9.691], [-1.537, 4.442, -9.691], [-4.615, -0.888, -7.959], [-3.076, 1.776, -7.841], [-1.537, -0.888, -7.841], [-4.614, -2.649, -7.236], [-1.525, 2.657, -7.236], [-3.089, -0.008, -7.236], [-3.085, -0.004, -5.347], [0.0, 0.009, -5.347], [-1.529, 2.66, -5.348], [0.0, 1.776, -4.707], [-1.539, 4.441, -4.719], [-3.076, 1.777, -4.719], [0.0, 1.776, -2.831], [-1.538, 4.441, -2.831], [-3.077, 1.776, -2.831], [-1.538, 0.888, -2.204], [-3.077, -1.776, -2.204], [0.0, 3.553, -2.204], [-1.538, 0.888, -0.317], [-3.077, -1.776, -0.317], [0.0, 3.553, -0.317], [-3.077, 0.0, 0.314], [0.0, 0.0, 0.314], [-1.538, 2.664, 0.314], [-3.077, 0.0, 2.206], [0.0, 0.0, 2.206], [-1.538, 2.664, 2.206], [-1.538, 0.888, 2.831], [-3.077, -1.776, 2.831], [0.0, 3.553, 2.831], [-1.535, 0.888, 4.715], [-3.075, -1.777, 4.715], [0.002, 3.551, 4.715], [0.003, 1.775, 5.351], [-1.536, 4.44, 5.343], [-3.075, 1.775, 5.343], [-3.072, 1.773, 7.222], [-1.532, 4.439, 7.223], [-4.611, -0.89, 7.243], [-4.608, 2.647, 7.867], [-1.547, 2.67, 7.866], [-3.059, 0.004, 7.867], [-1.55, 2.674, 9.756], [-4.607, 2.637, 9.758], [-3.053, 0.007, 9.758], [-4.611, -0.893, 10.262], [-1.532, 4.438, 10.431], [-3.068, 1.772, 10.431], [-0.004, 1.778, 11.962], [-1.536, 4.437, 12.196], [-3.072, 1.777, 12.196], [-3.254, -1.673, 13.262], [-4.616, 0.695, 13.271], [-1.372, 0.986, 13.272], [-1.662, 2.739, 14.66], [-4.544, 2.518, 14.614], [-2.914, 0.014, 14.612], [-3.071, 1.668, 15.916], [-4.613, -0.888, 15.334], [-1.441, 4.497, 15.916], [-1.335, 1.026, 17.119], [-3.168, 3.61, 16.848], [-4.631, 0.649, 17.115], [-4.445, 2.503, 17.992], [-1.69, 2.756, 18.277], [-2.852, -0.056, 17.988], [-3.144, 1.636, 19.503], [-4.636, -0.872, 19.436], [-1.446, 4.578, 19.501], [-1.499, 1.047, 20.718], [-2.841, 3.422, 20.555], [-4.729, 0.782, 20.717]]}}], "notes_on_the_results": {"notes": ["at this strain the contact's ideal crystal is unstable, and distorts in the cell as it does in the bulk; the interface energy is rough, since a thin film needn't distort just as that bulk does, and each 0.03 eV an atom between them is worth about 0.3 J/m², or 19% of the interface energy", "a negative interface energy may mean that the two crystals gain by reacting, or may come from where a free chemical potential was put in its range. The barrier is that of the arrangements found, and another search could give a different one", "the search could add or remove atoms at the chemical potentials given, as if from a reservoir, and the interface energy includes what that gained; had the two crystals been their only source, with pure elements left over, the same cells would give −1.27 J/m², or less if those elements reacted in turn", "the learned potential has this contact's own cell up to 44% from r²SCAN's, so its choice of cells is less sure"]}, "run_times": ["structure search with the learned potential PET-MAD, 2 runs (84 to 193 atoms): 441 to 835 s each on 16 vCPUs (AMD EPYC).", "r²SCAN relaxation in our DFT code (84 atoms): 266 s on 16 vCPUs (Intel Xeon).", "r²SCAN single point in our DFT code (84 atoms): 126 s on 16 vCPUs (AMD EPYC).", "relaxation of the strained bulk contact with the learned potential PET-MAD (2 atoms): 14 s on 4 vCPUs (Intel Xeon).", "relaxations of a shaken bulk supercell with the learned potential PET-MAD (24 atoms): 31 s on 16 vCPUs (Intel Xeon).", "r²SCAN relaxation of a bulk supercell of the contact in our DFT code (24 atoms): 25 s on 16 vCPUs (AMD EPYC).", "r²SCAN single point of a bulk supercell of the contact in our DFT code, 2 runs (24 atoms): 22 to 37 s each on 16 vCPUs (AMD EPYC, Intel Xeon).", "r²SCAN single points of the bulk references in our DFT code (2 atoms): 6 s on 16 vCPUs (AMD EPYC)."]}